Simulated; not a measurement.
{"formula": "CaTe", "space_group": "Pm-3m", "property": "spin–orbit splittings at the band edges", "method": {"name": "r²SCAN with spin–orbit coupling", "program": "dft", "known_error": "In our tests on 11 semiconductors with no atom heavier than tellurium, r²SCAN's split-off energies were typically 5% under the measured ones (in Carrier and Wei, arXiv:cond-mat/0403409), while its gaps are usually too narrow, and its spin splittings have had only one test against measurement (Sakano et al., arXiv:1205.3005)."}, "notes": ["The bands, and so the gap, were made self-consistent with spin–orbit coupling, with no atom moved.", "The crystal has an inversion, which with time reversal keeps every level twofold, so no band's spins are split.", "The remaining notes are on the crystal's structure and ground state.", "A real form can lie above another if it is made at high pressure or temperature. DFT can also misrank two forms, as r²SCAN puts rutile above anatase, and hcp Co above bcc.", "The ground state's two gaps alone don't show whether spin–orbit coupling has inverted the bands."], "caution": "The crystal's structure or ground state is in some doubt; see the notes after the results.", "values": {"r²SCAN_gap_without_the_coupling_eV": 0.22, "r²SCAN_gap_with_the_coupling_eV": 0.21, "valence_top_at": "M", "conduction_bottom_at": "M", "valence_spin_splitting_meV": 0, "valence_spin_splitting_coefficient_α_eV_Å": 0, "conduction_spin_splitting_meV": 0, "conduction_spin_splitting_coefficient_α_eV_Å": 0}, "measured": ["Measured on CaTe (Fm-3m): optical gap 4.1 eV."], "structure": {"cell": {"a": 3.897}, "sites": [["Ca", "1a", 0, 0, 0], ["Te", "1b", 0.5, 0.5, 0.5]], "relaxed_in": "r²SCAN+rVV10", "starting_structure": "a calculated one from the Materials Project"}, "ground_state": {"method": "r²SCAN+rVV10", "program": "dft", "energy_above_hull_meV_per_atom": 348, "magnetic_order": "none"}, "notes_on_the_results": {"notes": ["Without the coupling, neither edge is a threefold level that lies clear of the other bands, so no split-off energy is given.", "The remaining notes are on the crystal's structure and ground state.", "The crystal lies 348 meV per atom above another structure of this formula, a measured one (COD 9008608) in space group Fm-3m.", "In r²SCAN+rVV10, a gap as narrow as this crystal's is often half the real one, or less."]}, "run_times": {"this_property": ["r²SCAN single point, 2 runs (2 atoms): 2 s (128 k-points) and 4 s (686 k-points) on 4 vCPUs (Intel Xeon 6975P-C).", "r²SCAN single point with band energies, 3 runs (2 atoms, 500 k-points): from 2 s (bands at 87 k-points) to 4 s (bands at 4 k-points) on 4 vCPUs, summing to 9 s.", "r²SCAN+SOC single point with band energies (2 atoms, 256 k-points, with a search for the band edges over many further k-points): 6 s on 4 vCPUs (AMD EPYC).", "Together these used 84 vCPU-seconds."]}}